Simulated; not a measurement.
{"material": "amorphous Ta₆₉Si₃₁ oxide", "family": "optical oxide films and glasses", "design": {"base": "Ta", "second": "Si", "second_percent": 31, "third": null, "third_percent": 0, "fourth": null, "fourth_percent": 0}, "nominal_atomic_percent": {"O": 70.1, "Si": 9.27, "Ta": 20.63}, "method": "One cell of this glass, which learned potentials quenched from the melt and DFT then relaxed. One cell's values scatter about the glass's. Springs kept the hot anions from pairing. So fast a quench leaves more disorder than a real glass has, and the composition may really crystallise or unmix. VASP then calculated the cells in r²SCAN+rVV10 at one k-point, without spin. A cell counts as relaxed if no force is over 0.15 eV/Å. A learned potential proposes how the ions follow a strain or a field, and directions in which it slides are pinned. That can leave one cell's modulus a fifth too high. The moduli are Voigt's averages, an upper bound. Neighbours are counted within 1.32 times the cation's usual distance to its three nearest anions, and their means are over the cations. The mean bond length averages each kind of bond's median. The formation energy is from the elements' crystals and molecules, whose runs had their own cutoff and k-meshes, with no correction. The electrons' responses are plain r²SCAN's. The spectrum is of independent electrons on a finer mesh, with the empty bands raised by HSE06's shift. Tauc's line is fitted where α is 30,000 to 200,000 per cm, and no gap is given where it ends well below the cells' lowest transitions. The index is at 633 nm, from ε∞ in a finite field, with that spectrum's dispersion.", "check_against_measurements": {"summary": "Against measurements on dense films and bulk glasses of oxides and oxynitrides, this method's mean error, and its root-mean-square error in a change, were: density 1% low and 5% (45 cases); Young's modulus 18% low and 21% (29 cases); index 1% high and 3% (34 cases); dielectric constant κ 3% low and 37% (76 cases); Tauc gap 13% low and 23% (31 cases, and 1 with no value). Over amorphous materials of all sorts, they were 1% high and 2% for 50 bond lengths, and 1% high and 13% for 53 coordination numbers. No formation energy or thermal conductivity was compared.", "properties": {"density": {"bar": "met", "least_change_taken_as_resolved": "12%"}, "Young's modulus": {"bar": "missed, with an error in a change of 21% (23% among films), against a bar of 11% and 64% for predicting no change", "least_change_taken_as_resolved": "26%"}, "refractive index": {"bar": "missed, with an error in a change of 4.1% among films, against a bar of 3.5% and 19% for predicting no change", "least_change_taken_as_resolved": "7%"}, "dielectric constant κ": {"bar": "missed, with an error in a change of 37% (45% among films), against a bar of 15% and 90% for predicting no change", "least_change_taken_as_resolved": "57%"}, "Tauc gap": {"bar": "missed, with an error in a change of 23%, against a bar of 9% and 39% for predicting no change", "least_change_taken_as_resolved": "26%"}, "mean bond length": {"bar": "missed, with an error in a change of 2.7% among films, against a bar of 2% and 22% for predicting no change", "least_change_taken_as_resolved": "4%"}, "mean coordination number": {"bar": "missed, with an error in a change of 13% (15% among films), against a bar of 10% and 69% for predicting no change", "least_change_taken_as_resolved": "17%"}}}, "atoms_in_the_cell": {"O": 68, "Si": 9, "Ta": 20}, "density_g_per_cm3": 6.2, "youngs_modulus_gpa": 76.67, "mean_coordination": 5.241, "mean_bond_length_angstrom": 1.874, "formation_energy_ev_per_atom": -2.994, "bulk_modulus_gpa": 54.8, "shear_modulus_gpa": 30.261, "failures": [], "structure_from_the_learned_potential": {"cubic_cell_side_angstrom": 11.029, "positions_angstrom": {"O": [[4.036, 9.623, 0.335], [5.181, 2.967, 10.707], [8.526, 4.233, 0.668], [5.318, 1.959, 8.244], [10.626, 3.384, 7.971], [7.07, 9.923, 0.43], [2.028, 6.262, 3.36], [8.612, 8.238, 5.153], [6.535, 10.747, 8.835], [4.854, 5.703, 4.18], [9.018, 1.357, 1.684], [3.045, 2.997, 9.239], [4.239, 8.007, 2.452], [2.739, 5.609, 5.571], [8.874, 6.055, 7.939], [6.865, 7.606, 1.807], [9.435, 7.19, 1.97], [4.362, 10.171, 6.041], [4.372, 3.379, 5.171], [6.796, 6.308, 6.333], [4.6, 3.444, 2.62], [0.54, 1.809, 9.952], [7.031, 10.271, 6.321], [4.184, 5.616, 7.427], [1.201, 1.124, 5.335], [3.077, 0.973, 7.07], [1.73, 5.289, 8.328], [5.635, 10.14, 2.821], [8.272, 1.506, 7.684], [2.087, 3.296, 4.075], [9.758, 9.162, 9.955], [10.665, 8.246, 7.504], [2.248, 3.426, 6.868], [7.581, 3.894, 7.389], [3.916, 5.503, 10.377], [5.607, 7.872, 10.481], [0.527, 8.564, 3.336], [4.072, 0.979, 4.255], [10.803, 10.695, 0.921], [6.453, 1.743, 5.545], [10.766, 0.59, 3.375], [8.492, 6.818, 10.521], [1.861, 9.593, 6.833], [2.97, 7.464, 9.256], [0.205, 6.84, 9.833], [10.953, 10.791, 8.13], [5.274, 7.898, 7.457], [1.702, 10.275, 10.19], [10.279, 6.333, 4.233], [7.962, 8.57, 8.249], [3.778, 9.973, 8.633], [9.3, 4.335, 5.501], [1.158, 4.495, 10.613], [10.135, 3.655, 3.164], [8.191, 5.101, 3.068], [5.814, 8.239, 4.956], [3.036, 4.939, 1.655], [6.177, 5.323, 1.101], [1.927, 7.482, 0.887], [9.001, 0.491, 10.022], [6.381, 5.726, 8.885], [9.723, 1.682, 5.565], [7.018, 2.577, 2.982], [9.088, 9.783, 2.78], [3.829, 0.86, 10.316], [10.593, 10.147, 5.611], [2.744, 9.834, 3.326], [3.392, 7.983, 4.901]], "Si": [[4.386, 2.14, 9.548], [9.866, 0.036, 2.163], [9.531, 4.948, 4.029], [7.371, 5.469, 7.631], [2.704, 4.995, 7.066], [10.758, 0.608, 4.96], [3.228, 10.383, 7.177], [3.318, 10.371, 10.146], [0.252, 9.658, 7.026]], "Ta": [[1.22, 3.4, 9.146], [5.436, 2.29, 4.057], [9.217, 3.017, 6.843], [6.614, 0.885, 7.296], [2.749, 2.102, 5.529], [9.781, 8.119, 3.555], [10.958, 11.02, 10.061], [4.673, 4.398, 0.793], [7.997, 6.201, 1.171], [4.37, 9.632, 4.188], [2.278, 7.96, 2.705], [4.894, 6.943, 9.087], [7.933, 10.024, 9.837], [5.584, 8.91, 1.285], [3.198, 4.731, 3.609], [4.605, 6.751, 5.697], [9.667, 7.444, 8.98], [7.211, 8.417, 6.358], [8.612, 3.139, 2.143], [1.953, 6.363, 10.371]]}}, "structure_relaxed_by_dft": {"cubic_cell_side_angstrom": 10.993, "positions_angstrom": {"O": [[4.01, 9.595, 0.367], [5.2, 2.938, 10.685], [8.527, 4.26, 0.642], [5.302, 1.933, 8.214], [10.597, 3.341, 7.915], [7.053, 9.941, 0.471], [2.003, 6.281, 3.352], [8.585, 8.153, 5.142], [6.506, 10.669, 8.799], [4.819, 5.685, 4.121], [8.971, 1.356, 1.68], [3.066, 3.029, 9.216], [4.245, 8.02, 2.494], [2.722, 5.592, 5.542], [8.834, 5.989, 7.919], [6.846, 7.597, 1.821], [9.432, 7.191, 1.94], [4.393, 10.16, 6.059], [4.36, 3.391, 5.183], [6.757, 6.243, 6.297], [4.533, 3.416, 2.6], [0.566, 1.772, 9.891], [7.048, 10.216, 6.277], [4.15, 5.616, 7.409], [1.165, 1.132, 5.37], [3.042, 0.97, 7.087], [1.694, 5.305, 8.303], [5.628, 10.165, 2.83], [8.248, 1.461, 7.673], [2.067, 3.284, 4.079], [9.743, 9.128, 9.896], [10.658, 8.175, 7.456], [2.231, 3.423, 6.871], [7.513, 3.833, 7.347], [3.922, 5.496, 10.333], [5.619, 7.894, 10.442], [0.529, 8.584, 3.302], [4.032, 1.003, 4.273], [10.752, 10.645, 0.908], [6.443, 1.721, 5.517], [10.753, 0.587, 3.347], [8.448, 6.842, 10.479], [1.875, 9.544, 6.797], [2.958, 7.454, 9.239], [0.201, 6.815, 9.839], [10.906, 10.741, 8.071], [5.278, 7.872, 7.422], [1.685, 10.195, 10.139], [10.307, 6.323, 4.206], [7.951, 8.512, 8.211], [3.783, 9.91, 8.62], [9.258, 4.33, 5.479], [1.15, 4.467, 10.577], [10.13, 3.653, 3.148], [8.197, 5.131, 3.05], [5.799, 8.196, 4.925], [3.002, 4.955, 1.622], [6.157, 5.302, 1.108], [1.947, 7.491, 0.889], [8.954, 0.478, 9.972], [6.342, 5.688, 8.862], [9.624, 1.641, 5.506], [6.999, 2.663, 2.996], [9.029, 9.766, 2.791], [3.786, 0.858, 10.275], [10.561, 10.08, 5.562], [2.744, 9.839, 3.364], [3.377, 7.973, 4.934]], "Si": [[4.38, 2.133, 9.523], [9.823, 0.038, 2.153], [9.533, 4.946, 4.017], [7.324, 5.412, 7.607], [2.667, 5.0, 7.046], [10.708, 0.595, 4.933], [3.228, 10.344, 7.173], [3.298, 10.323, 10.123], [0.262, 9.601, 6.981]], "Ta": [[1.221, 3.379, 9.093], [5.416, 2.314, 4.051], [9.169, 2.982, 6.803], [6.588, 0.85, 7.26], [2.736, 2.085, 5.523], [9.754, 8.103, 3.543], [10.918, 10.955, 10.007], [4.654, 4.37, 0.792], [7.979, 6.191, 1.169], [4.385, 9.614, 4.199], [2.274, 7.983, 2.705], [4.875, 6.936, 9.067], [7.9, 9.961, 9.819], [5.581, 8.912, 1.301], [3.154, 4.737, 3.585], [4.592, 6.709, 5.673], [9.648, 7.395, 8.933], [7.186, 8.36, 6.347], [8.602, 3.15, 2.118], [1.957, 6.329, 10.364]]}}, "run_times": ["melt and quench on the learned potential PET-MAD-S 1.6 (with VASP's single points, to correct its pressure), 6 runs (97 atoms): 3,244 to 5,644 s each on 4 vCPUs (Intel Xeon).", "r²SCAN+rVV10 relaxation in VASP, 6 runs (97 atoms): 358 to 1,249 s each on 16 vCPUs (AMD EPYC, Intel Xeon).", "r²SCAN response to a field in VASP, 4 runs (97 atoms): 1,051 to 2,048 s each on 16 vCPUs (AMD EPYC, Intel Xeon).", "r²SCAN+rVV10 force constants in VASP, 4 runs (97 atoms): 510 to 907 s each on 16 vCPUs (AMD EPYC, Intel Xeon).", "r²SCAN+rVV10 elastic constants in VASP, 6 runs (97 atoms): 760 to 1,517 s each on 16 vCPUs (AMD EPYC, Intel Xeon).", "HSE06 levels in VASP, 4 runs (97 atoms): 183 to 282 s each on 16 vCPUs (AMD EPYC, Intel Xeon).", "r²SCAN optical spectrum in VASP, 4 runs (97 atoms): 427 to 927 s each on 16 vCPUs (AMD EPYC, Intel Xeon).", "r²SCAN response to a field in VASP (again, by damped steps, as the Born charges had missed their sum rule), 2 runs (97 atoms): 2,584 to 3,158 s each on 16 vCPUs (AMD EPYC)."]}